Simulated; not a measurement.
{"formula": "Na2Mo2O7", "space_group": "P-1", "property": "spin–orbit splittings at the band edges", "method": {"name": "r²SCAN with spin–orbit coupling", "program": "dft", "known_error": "In our tests on 11 semiconductors with no atom heavier than tellurium, r²SCAN's split-off energies were typically 5% under the measured ones (in Carrier and Wei, arXiv:cond-mat/0403409), while its gaps are usually too narrow, and its spin splittings have had only one test against measurement (Sakano et al., arXiv:1205.3005)."}, "notes": ["The bands, and so the gap, were made self-consistent with spin–orbit coupling, with no atom moved.", "The crystal has an inversion, which with time reversal keeps every level twofold, so no band's spins are split.", "Coordinates of k are in the reciprocal axes of the conventional cell.", "The remaining notes are on the crystal's structure and ground state.", "In a wide-gap oxide of Ti, V, Nb, Ta, Mo or W, the gap in r²SCAN is typically 0 to 15% below the measured edge of absorption, by our tests."], "caution": "The crystal's structure or ground state is in some doubt; see the notes after the results.", "values": {"r²SCAN_gap_without_the_coupling_eV": 4.17, "r²SCAN_gap_with_the_coupling_eV": 4.17, "valence_top_at": "zone-boundary point k = (0.5, 0.5, 0.5)", "conduction_bottom_at": "Γ", "valence_spin_splitting_meV": 0, "valence_spin_splitting_coefficient_α_eV_Å": 0, "conduction_spin_splitting_meV": 0, "conduction_spin_splitting_coefficient_α_eV_Å": 0}, "structure": {"cell": {"a": 7.16, "b": 7.209, "c": 8.175, "alpha": 64.22, "beta": 81.17, "gamma": 78.42}, "sites": [["Na", "2i", 0.1153, 0.2164, 0.3599], ["Na", "2i", 0.3184, 0.4242, 0.6533], ["Mo", "2i", 0.1563, 0.7635, 0.2255], ["Mo", "2i", 0.3535, 0.8807, 0.7635], ["O", "2i", -0.006, 0.4176, 0.7314], ["O", "2i", 0.0476, 0.9322, 0.3247], ["O", "2i", 0.2559, 0.7179, 0.7053], ["O", "2i", 0.2178, 0.9076, -0.0251], ["O", "2i", 0.3621, 0.6258, 0.3335], ["O", "2i", 0.3471, 0.1297, 0.5873], ["O", "2i", 0.4129, 0.2222, 0.1828]], "relaxed_in": "r²SCAN", "starting_structure": "a guess, made by putting other elements into another crystal's structure, and relaxing or resizing it with learned potentials"}, "ground_state": {"method": "r²SCAN", "program": "dft", "energy_above_hull_meV_per_atom": 45, "magnetic_order": "none"}, "notes_on_the_results": {"notes": ["Without the coupling, neither edge is a threefold level that lies clear of the other bands, so no split-off energy is given.", "The remaining notes are on the crystal's structure and ground state.", "The crystal's relaxation moved far from the starting structure.", "The crystal lies 45 meV per atom above another structure of this formula, one from the Materials Project in space group Cmce."]}, "run_times": {"this_property": ["r²SCAN+SOC single point with band energies (22 atoms, 36 k-points, with a search for the band edges over many further k-points): 26 s on 16 vCPUs (Intel Xeon)."]}}